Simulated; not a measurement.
{"step": "TiCl4* + H* → TiCl3* + HCl*", "face": "TiN(100)", "about": "Part of a network of reactions for the thermal atomic layer deposition of TiN on itself. The slab was cut from the crystal at rev-vdW-DF2's lattice (a = 4.230 Å), and is 6.4 Å thick, with its lowest 50% of atoms held and N and Ti outermost. In rev-vdW-DF2 it had the lowest surface energy of 6 endings with the film's own formula, of 6 low-index faces that aren't polar, each in its smallest cell. In rev-vdW-DF2's tests of this slab with Cl, CO and an adatom, a finer k-mesh than the energies' moved an energy of adsorption by up to 0.03 eV (1.4%), a wider cell (where the site was the same) by 0.010 eV (0.5%), and more held layers by 0.12 eV (6.2%), where the percentages are of those energies' mean size. Its low work function can bring the program's warning of density in the vacuum, but 7.5 Å more vacuum moved the energies of NH₃, NH₂ and Br by under 0.001 eV (0.1% of their binding). Vibrations are taken on a rigid slab, so by the reduced mass the stretch of a bond to one of its N, other than H's, can be a quarter or more too low.", "method": "Plane-wave PAW DFT in our DFT code. rev-vdW-DF2 made the structures and vibrations, from starts that learned potentials proposed, and r²SCAN+rVV10, optB88-vdW and RPBE are single points on those structures. optB88-vdW is close kin to rev-vdW-DF2, so their agreement shows little, and RPBE has no dispersion, so it binds large fragments too weakly. A star marks what is adsorbed. Each fragment is alone in its cell on a clean face, where a film that grows is crowded and rough. Energies are electronic, with no zero-point energy unless they say so. The slab is Ti48N48, with its lowest 48 atoms held, in a cell of 1.07 nm² by 25 Å, with a dipole correction. Its k-mesh is 2×2 shifted for structures and 3×3 for energies, which are extrapolated from a Gaussian smearing of 0.2 eV. Each energy had a search for lower electronic states. rev-vdW-DF2's also tested for a magnet, and the other methods have spin only where it found one. Wavenumbers are with the slab held still, so by the reduced mass the stretch of a bond to one of its atoms is too low, by up to about half where that atom is much the lighter. Reactants and products are each at their lowest found, and apart, from runs that aren't among those timed here. For a metal complex that any cycle doses, a whole silane, H2, O2, O3 and N2O, that is only among the forms in which it lands from the gas. Atoms count as bonded within 1.22 times the sum of their covalent radii plus 0.1 Å, and hollows of different stacking aren't told apart.", "search": "The learned potential PET-MAD began 36 scans and 80 guesses with the bonds half made, and refined the lowest. Another learned potential climbed from 32 copies of the lowest tops. DFT tried 1 of the lowest paths, and a lower one may exist. Moves between sites and conformers are taken to be faster than the step. One calculator jumped between all these structures, which is the likely cause of any warning on its trajectory's energy.", "known_errors": ["Against 15 barriers of small molecules on Ru, Rh, Ir and NiAl, derived from measurements (three are those of functionals that match molecular beams, one of them RPBE), the mean absolute error was 0.41 eV (46% of the mean size) in rev-vdW-DF2, 0.50 (55%) in r²SCAN+rVV10, 0.35 (39%) in optB88-vdW and 0.16 (18%) in RPBE. On average rev-vdW-DF2 put the 7 from the gas 0.56 eV (77%) too low, the 5 splittings on the surface 0.29 eV (31%) too low and the 3 recombinations 0.28 eV (22%) too high. In rev-vdW-DF2, 29 differences between them of over 0.2 eV (0.87 on average) were 58% off, and 86% had the right sign. So rev-vdW-DF2 missed our pass mark (0.2 eV and 25%, with differences under 50% off and 85% right in sign). RPBE met it. Trends between faces are barely tested. No measured case had a halogen, a precursor or a large ligand, or was on Mo or a silicide.", "In all 26 whole reactions that were checked against tabulated enthalpies (of metal halides, carbonyls and RuO₄), all four methods put the way from the gaseous precursor to the film too far uphill, by a mean 1.6 to 1.9 eV a molecule (47% to 57% of the mean size). Their spread doesn't show this error, and how it's shared among the steps is unknown.", "A random 162 steps were searched again on PET-MAD alone, about three times as hard and from another seed. In rev-vdW-DF2 its top was over 0.1 eV lower (about 14% of a typical barrier) in 24, and that much higher in 11. Only 10 of the lower ones were converged saddles that lead to the products, and those were at most 0.5 eV lower.", "As a test of the program alone, VASP made r²SCAN+rVV10 single points on the same structures for 1099 steps of smaller fragments without spin. Its barriers differed from our DFT code's by a mean 0.004 eV (0.6% of their mean size), and by at most 0.03."], "outcome": "The top is a saddle that was converged on DFT's forces, with a negative curvature along its mode. DFT relaxations from its two sides gave the structures before and after it. Those could stop at 0.05 eV/Å, so either may be a shelf and no true minimum. It's the highest point of a path of several stages, not all of which DFT followed.", "top_above_the_reactants_eV": {"rev-vdW-DF2": 2.03, "r²SCAN+rVV10": 2.29, "optB88-vdW": 2.12, "RPBE": 1.82, "range": "0.47 eV, 23% of their mean size (0.26 eV without RPBE)"}, "rates": {"about": "By transition-state theory, at kT/h over the highest in free energy of the top and the two sides, with no tunnelling, diffusion or count of equivalent paths. Where two fragments meet, a constant is per site, and is to be multiplied by both coverages. The adsorbate's atoms vibrate harmonically on a rigid slab, with imaginary modes and those under 50 cm⁻¹ raised to that, which understates the entropy of what is loosely bound.", "°C": [200, 300, 400], "forward": {"rev-vdW-DF2_zero_point_change_to_the_top_eV": 0.02, "rev-vdW-DF2_prefactor_over_the_top_at_300_°C_per_s": "6.9e+13", "log10_rate_constant_per_s": {"rev-vdW-DF2": [-8.0, -4.2, -1.5], "r²SCAN+rVV10": [-10.8, -6.4, -3.4], "optB88-vdW": [-9.0, -5.0, -2.1], "RPBE": [-5.7, -2.3, 0.2], "range": [5.1, 4.1, 3.6], "range_without_RPBE": [2.8, 2.2, 1.9]}}}, "in_rev-vdW-DF2": {"apart": {"TiCl4*": "Ti to 1 N and 4 Ti; Cl to 1 Ti (×4)", "H*": "H to 1 Ti", "TiCl3*": "Ti to 1 N and 4 Ti; Cl to 1 Ti (×3)"}, "along_the_path": {"before": {"eV_against_the_top_on_the_structures_mesh": -0.18, "parting_Ti1–Cl5_Å": 2.59, "forming_Cl5–H6_Å": 1.46, "bonded": "Ti to 1 N and 4 Ti; Cl to 1 Ti (×4)"}, "top": {"eV_against_the_top_on_the_structures_mesh": 0.0, "parting_Ti1–Cl5_Å": 3.81, "forming_Cl5–H6_Å": 1.33, "bonded": "Ti to 1 N and 4 Ti; Cl to 1 Ti (×3)"}, "after": {"eV_against_the_top_on_the_structures_mesh": -0.15, "parting_Ti1–Cl5_Å": 4.7, "forming_Cl5–H6_Å": 1.33, "bonded": "Ti to 1 N and 4 Ti; Cl to 1 Ti (×4)"}}, "at_the_top": {"bonds_to_the_slab_Å": {"Ti1–N(s)": [1.94], "Ti1–Ti(s)": [2.76, 3.0, 3.02, 3.33], "Cl2–Ti(s)": [2.62], "Cl3–Ti(s)": [2.65], "Cl4–Ti(s)": [2.58]}, "own_bonds_Å": {"Ti1–Cl2": 2.32, "Ti1–Cl3": 2.38, "Ti1–Cl4": 2.32, "Cl5–H6": 1.33}, "bader_charge_e": -0.48, "bader_charges_e": {"Ti1": 1.56, "Cl2": -0.66, "Cl3": -0.67, "Cl4": -0.65, "Cl5": -0.39, "H6": 0.33}, "work_function_eV": {"clean": 3.17, "with_it": 4.03}, "d_band_centre_of_the_bonded_atoms_when_clean_eV": 0.79, "moment_of_the_cell_μB": 0.49, "largest_move_of_a_slab_atom_Å": 0.16, "wavenumbers_cm-1": "43i 64 69 74 78 90 114 141 150 158 162 238 325 343 370 435 471 2388", "structure_Å": "Ti1 0.00 0.00 1.99; Cl2 2.24 -0.11 2.57; Cl3 -2.12 -0.89 2.60; Cl4 -0.48 2.20 2.53; Cl5 -0.23 -3.69 2.91; H6 -1.16 -2.74 2.90; Ti(s) -2.09 -0.77 -0.05; Ti(s) 0.48 -2.51 -0.13; Ti(s) 2.20 0.09 -0.05; Ti(s) -0.37 1.84 -0.03; N(s) 0.05 -0.34 0.08"}}, "notes": ["HCl* has no energy, as it relaxed to Cl* + H*."], "doubts": ["Some of these results are doubtful; see the notes after them."], "notes_on_the_results": {"doubts": ["No minimum was found for HCl on this face, so the barrier leaves out the products. With HCl as a gas they lie 2.40 eV above the reactants in rev-vdW-DF2, and 0.37 eV above this top, so freeing it takes at least that much more."]}, "run_times": ["a search for a fragment's poses with the learned potential PET-MAD (101 atoms): 791 s on 16 vCPUs (Intel Xeon).", "a search for a step's saddles with the learned potential PET-MAD (102 atoms): 4,782 s on 16 vCPUs (Intel Xeon).", "rev-vdW-DF2 search for a saddle and its ends in our DFT code, with the learned potential PET-MAD choosing the steps (102 atoms): 2,778 s on 16 vCPUs (Intel Xeon).", "rev-vdW-DF2 relaxation of a slab in our DFT code (96 atoms): 72 s on 16 vCPUs (Intel Xeon).", "rev-vdW-DF2 single point on a slab in our DFT code, with a search for lower electronic states, 2 runs (96 atoms): 53 to 339 s each on 16 vCPUs (AMD EPYC, Intel Xeon).", "r²SCAN+rVV10 single point on a slab in our DFT code, with a search for lower electronic states (96 atoms): 141 s on 16 vCPUs (AMD EPYC).", "optB88-vdW single point on a slab in our DFT code, with a search for lower electronic states (96 atoms): 53 s on 16 vCPUs (AMD EPYC).", "RPBE single point on a slab in our DFT code, with a search for lower electronic states (96 atoms): 125 s on 16 vCPUs (Intel Xeon).", "searches for saddles and their ends with a learned potential, and not DFT (102 atoms): 22 s on one shared H100.", "rev-vdW-DF2 single point on a slab in our DFT code, with a search for lower electronic states (102 atoms): 771 s on 32 vCPUs (Intel Xeon).", "r²SCAN+rVV10 single point on a slab in our DFT code, with a search for lower electronic states (102 atoms): 794 s on 32 vCPUs (Intel Xeon).", "optB88-vdW single point on a slab in our DFT code, with a search for lower electronic states (102 atoms): 482 s on 32 vCPUs (Intel Xeon).", "RPBE single point on a slab in our DFT code, with a search for lower electronic states (102 atoms): 132 s on 32 vCPUs (AMD EPYC).", "rev-vdW-DF2 force constants of an adsorbate by finite differences in our DFT code (102 atoms): 1,750 s on 16 vCPUs (Intel Xeon)."]}